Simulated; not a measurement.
{"formula": "C8H8Cl2CuNO2", "space_group": "P-1", "property": "relaxed structure and formation energy", "method": {"name": "r²SCAN+rVV10", "program": "dft", "known_error": "On molecular and organic crystals with hydrogen in our tests, none with a Hubbard U, it put 14 formation energies 0.1 eV per atom below their measured enthalpies, and made volumes 5% too small, on average. Its competing phases and elements may have used any of our builds. Put on one zero, their energies agreed within 0.13 meV per atom in nine of ten, but about one magnetic run in fifty ended in another state."}, "notes": ["The hull is built from a list of measured and predicted phases of these elements, in the same method. Most of those were relaxed by a learned potential and then loosely by DFT, which in a few left the potential's cell as it was.", "In our tests the cohesive energies of 22 transition metals missed by 0.4 eV per atom on average, and a compound carries its elements' errors in proportion.", "The formation energy leaves out zero-point energy, which matters with so much hydrogen, and in our tests those of compounds rich in N–H bonds lay 0.06 to 0.19 eV per atom below their measured enthalpies.", "The cohesive energy is relative to free atoms, and not to free molecules.", "An organic compound can lie far above the hull and still keep, since its bonds change only over high barriers.", "The groups are judged by their atoms' distances, and leave out bonds to metals.", "A label such as H1 counts that element's sites, in the structure's order.", "The formation energy is relative to N₂ molecules, H₂ molecules, fcc Cu, graphite, O₂ molecules and Cl₂ molecules.", "Our list of phases has no other structure of this formula, so none was compared.", "r²SCAN binds monovalent Cu in halides too weakly against divalent Cu and the metal, by 0.3 to 0.5 eV for each Cu atom in our tests against measurement. So it makes the real CuCl, CuBr and CuI unstable, and halides with less Cu too stable.", "r²SCAN+rVV10 puts Cu's and Ag's filled d levels too high, so such a compound's gap is typically 0.6 to 1.1 eV too narrow, and can close."], "values": {"formation_energy_eV_per_atom": -0.357, "energy_above_hull_meV_per_atom": 184, "cohesive_energy_eV_per_atom": 4.79, "band_gap_eV": 1.7, "gap_is_direct": false, "least_direct_gap_eV": 1.71, "density_g_per_cm3": 1.98, "volume_Å3_per_atom": 10.85, "magnetic_order": "none", "covalent_groups_of_non_metals_per_formula_unit": {"C8H8NO2": 1}, "dimensions_of_bonding": 0, "is_polar": false, "nearest_neighbours_Å": {"H–O": 1.02, "N–H": 1.03, "H–C": 1.08, "C–O": 1.23, "N–C": 1.34, "Cu–C": 2.03, "H–Cl": 2.21, "Cu–Cl": 2.23}, "neighbours": {"N": "1 H at 1.03 Å and 2 C at 1.34 and 1.36 Å (C–N–C 124°)", "H1, H3, H4, H5, H6 and H7": "1 C at 1.08 to 1.09 Å", "H2": "1 N at 1.03 Å, facing 1 Cl at 2.21 Å (N–H···Cl 149°)", "H8": "1 O at 1.02 Å, facing 1 O at 1.57 Å (O–H···O 176°)", "Cu": "2 C at 2.03 and 2.06 Å and 3 Cl (1 at 2.23, 1 at 2.30 and 1 at 2.48 Å)", "C1, C3 and C4": "1 H at 1.08 Å and 2 C at 1.38 to 1.39 Å (C–C–C 119 to 120°)", "C2": "1 N at 1.36 Å and 2 C at 1.39 and 1.45 Å", "C5": "1 H at 1.08 Å, 1 N at 1.34 Å and 1 C at 1.38 Å (N–C–C 120°)", "C6 and C7": "1 H at 1.09 Å, 2 C at 1.39 to 1.47 Å (C–C–C 119 to 125°) and 1 Cu at 2.03 to 2.06 Å", "C8": "2 O at 1.23 and 1.32 Å (123° apart) and 1 C at 1.47 Å", "O1": "1 C at 1.23 Å", "O2": "1 H at 1.02 Å and 1 C at 1.32 Å", "Cl1": "1 H at 2.21 Å (bonded to another atom) and 1 Cu at 2.23 Å", "Cl2": "2 Cu at 2.30 and 2.48 Å (83° apart)"}, "shortest_distances_of_other_pairs_Å": {"Cu–Cu": 3.16}, "lowest_mixture_of_other_formulas": [{"formula": "C", "share_of_atoms": 0.364}, {"formula": "H2O", "space_group": "R-3", "share_of_atoms": 0.273, "formation_energy_eV_per_atom": -1.067, "structure_is_from": "the Materials Project"}, {"formula": "NH4Cl", "space_group": "P-43m", "share_of_atoms": 0.273, "formation_energy_eV_per_atom": -0.706, "structure_is_from": "the Materials Project"}, {"formula": "Cu3Cl4", "space_group": "I-42m", "share_of_atoms": 0.08, "formation_energy_eV_per_atom": -0.725, "structure_is_from": "OQMD"}, {"formula": "Cu", "share_of_atoms": 0.011}], "energy_above_that_mixture_meV_per_atom": 184}, "measured": ["Measured at an unlisted temperature: a = 7.180 Å, b = 8.698 Å, c = 8.852 Å, α = 77.72°, β = 74.35° and γ = 70.96° (Inorganic Chemistry, 2004; COD 4310393). The relaxed volume is 4.2% smaller. In the measured cell, the relaxed fractional coordinates put every atom but H within 0.10 Å of its measured place, and every H within 0.24 Å. A measured place of H is often rough, above all where it was found with X-rays, which hardly see H and put it too near the atom that it is bonded to.", "Measured: volume 11.33 Å³/atom (296 K, diffraction).", "Measured: volume 11.24 Å³/atom (296 K, diffraction)."], "structure": {"cell": {"a": 7.126, "b": 8.702, "c": 8.615, "alpha": 77.58, "beta": 73.32, "gamma": 70.23}, "sites": [["N", "2i", 0.0536, 0.306, 0.3152], ["H", "2i", 0.0152, 0.043, 0.8401], ["H", "2i", 0.0805, 0.4013, 0.35], ["H", "2i", 0.1596, 0.3982, 0.7491], ["H", "2i", 0.2106, 0.7528, 0.918], ["H", "2i", 0.224, 0.8976, 0.3419], ["H", "2i", 0.2654, 0.1377, 0.4349], ["H", "2i", 0.3416, 0.482, 0.995], ["H", "2i", 0.4378, 0.9436, 0.9242], ["Cu", "2i", 0.5017, 0.5351, 0.3117], ["C", "2i", 0.005, 0.0576, 0.2025], ["C", "2i", 0.081, 0.654, 0.781], ["C", "2i", 0.1038, 0.7813, 0.8413], ["C", "2i", 0.1389, 0.0226, 0.3045], ["C", "2i", 0.1619, 0.1512, 0.3589], ["C", "2i", 0.1973, 0.4817, 0.8041], ["C", "2i", 0.3245, 0.4118, 0.9126], ["C", "2i", 0.3987, 0.2313, 0.9487], ["O", "2i", 0.3548, 0.1364, 0.8868], ["O", "2i", 0.4844, 0.8186, 0.9453], ["Cl", "2i", 0.1805, 0.6259, 0.2806], ["Cl", "2i", 0.494, 0.7049, 0.5123]], "relaxed_in": "r²SCAN+rVV10", "before_relaxation": {"source": "a measured one from the Crystallography Open Database", "space_group": "P-1", "cell": {"a": 7.18, "b": 8.698, "c": 8.852, "alpha": 77.72, "beta": 74.35, "gamma": 70.96}, "sites": [["N", "2i", 0.0493, 0.3104, 0.3155], ["H", "2i", 0.016, 0.0247, 0.8278], ["H", "2i", 0.0676, 0.3898, 0.3478], ["H", "2i", 0.1458, 0.4027, 0.7738], ["H", "2i", 0.1988, 0.7594, 0.8966], ["H", "2i", 0.2066, 0.9213, 0.3374], ["H", "2i", 0.2501, 0.1374, 0.4208], ["H", "2i", 0.3148, 0.4802, 0.9847], ["H", "2i", 0.441, 0.9396, 0.919], ["Cu", "2i", 0.4974, 0.5374, 0.3162], ["C", "2i", 0, 0.0611, 0.2099], ["C", "2i", 0.0871, 0.6538, 0.7747], ["C", "2i", 0.1093, 0.7808, 0.8308], ["C", "2i", 0.1343, 0.0286, 0.3071], ["C", "2i", 0.1584, 0.1563, 0.3574], ["C", "2i", 0.2029, 0.4796, 0.7992], ["C", "2i", 0.3274, 0.4132, 0.9043], ["C", "2i", 0.4008, 0.232, 0.9457], ["O", "2i", 0.3513, 0.1398, 0.8814], ["O", "2i", 0.4903, 0.8185, 0.9518], ["Cl", "2i", 0.1823, 0.6274, 0.2754], ["Cl", "2i", 0.4928, 0.7058, 0.5124]]}}, "notes_on_the_results": {"notes": ["DFT reaches this structure both by itself and after a learned potential has taken the relaxation's first steps. No distortion of lower symmetry was looked for, except any that an order of spins or orbitals brings, so the crystal may be unstable against one.", "Through its 3 Cl, Cu shares an edge with 1 Cu. That count leaves out N, C and O.", "The strongest bonds, judged by their lengths, form separate Cu₂C₁₆O₄N₂H₁₆Cl₄ groups, and the shortest contact between those is H–O at 1.57 Å. Between atoms other than H it is O–O at 2.59 Å.", "No moments survive from a start with parallel spins.", "The band gap is indirect, from a point near k = (0.27, −0.17, 0.17) to the zone-boundary point k = (0, 0, 0.5). The least direct gap lies at a point near k = (0, 0.34, −0.07). Here k is in the reciprocal axes of the conventional cell."]}, "run_times": {"relaxation_and_ground_state": ["The learned potential PET-MAD, first guess at the structure, which DFT may not use (44 atoms): 25 s on 4 vCPUs (AMD EPYC).", "r²SCAN+rVV10 single point, 2 runs (44 atoms, 24 k-points, spin-polarised): 12 to 17 s each on 16 vCPUs (AMD EPYC).", "r²SCAN+rVV10 relaxation, 4 runs (44 atoms): from 13 s (12 k-points, 10 steps) to 34 s (24 k-points, 14 steps) on 16 vCPUs (AMD EPYC), summing to 81 s.", "r²SCAN+rVV10 single point with band energies, 3 runs (44 atoms, 36 k-points): from 14 s (bands at 37 k-points) to 19 s (bands at 91 k-points) on 16 vCPUs (AMD EPYC), summing to 47 s.", "Together these used 44 vCPU-minutes."]}}